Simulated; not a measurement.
{"formula": "C14H13NO7", "space_group": "P2_1", "property": "Bader charges", "method": {"name": "r²SCAN+rVV10, with Bader's analysis of the density", "program": "our DFT code", "known_error": "In our tests on over 100 crystals, our DFT code's and VASP's mean charges of an element differed by 0.01 e in the median, and by about 0.3 e at most, in perchlorates, where our DFT code's match a calculation with all the electrons."}, "notes": ["Sites are numbered by element in the order of the structure's list, and are given only where an element's atoms differ by 0.05 e or more.", "A Bader charge is not an oxidation state: in a salt it's usually smaller, and in an alloy it also counts how the atoms share the space.", "Our own script averages the atoms' charges, and gives any maximum of the density on a bond between two like atoms of a non-metal or metalloid to those atoms.", "The remaining notes are on the crystal's structure and ground state.", "In a crystal of molecules, the gap in r²SCAN+rVV10 was typically 35 to 45% narrower than by G₀W₀ in our tests."], "values": {"mean_charges_e": {"C": 0.39, "H": 0.09, "O": -0.99, "N": 0.36}, "charges_of_unlike_sites_e": {"C1": 0.39, "C2": 0.4, "C3": 1.7, "C4": 1.68, "C5": 0.0, "C6": 0.03, "C7": 0.0, "C8": 0.24, "C9": 0.98, "C10": -0.01, "C11": 0.01, "C12": -0.02, "C13": 0.02, "C14": -0.01, "H1": 0.07, "H2": 0.08, "H3": 0.08, "H4": 0.07, "H5": 0.06, "H6": 0.1, "H7": 0.08, "H8": 0.11, "H9": 0.12, "H10": 0.1, "H11": 0.07, "H12": 0.13, "H13": 0.08, "O1": -1.23, "O2": -1.15, "O3": -1.15, "O4": -1.23, "O5": -0.51, "O6": -1.18, "O7": -0.49}, "mean_basin_volumes_Å3": {"C": 8.9, "H": 6.0, "O": 16.3, "N": 7.7}}, "structure": {"cell": {"a": 9.062, "b": 6.905, "c": 10.658, "beta": 101.83}, "sites": [["C", "2a", -0.0098, 0, 0.0795], ["C", "2a", 0.1151, 0.2798, 0.5867], ["C", "2a", 0.1325, 0.008, 0.7236], ["C", "2a", 0.1833, 0.7402, 0.8882], ["C", "2a", 0.2444, 0.8537, 0.7878], ["C", "2a", 0.265, 0.0324, 0.3485], ["C", "2a", 0.2997, 0.1916, 0.2816], ["C", "2a", 0.36, 0.8729, 0.3604], ["C", "2a", 0.3974, 0.1223, 0.9118], ["C", "2a", 0.3964, 0.9401, 0.8422], ["C", "2a", 0.4319, 0.1951, 0.2317], ["C", "2a", 0.4675, 0.3715, 0.1703], ["C", "2a", 0.4861, 0.8664, 0.3057], ["C", "2a", 0.4781, 0.5279, 0.7585], ["H", "2a", 0.0155, 0.226, 0.5211], ["H", "2a", 0.0717, 0.0866, 0.0418], ["H", "2a", 0.0459, 0.8808, 0.1368], ["H", "2a", 0.0973, 0.4466, 0.9981], ["H", "2a", 0.0813, 0.3753, 0.6574], ["H", "2a", 0.1657, 0.0296, 0.3899], ["H", "2a", 0.1902, 0.3554, 0.5357], ["H", "2a", 0.2254, 0.3162, 0.2695], ["H", "2a", 0.2532, 0.7549, 0.7095], ["H", "2a", 0.3711, 0.4633, 0.1316], ["H", "2a", 0.3813, 0.5206, 0.8033], ["H", "2a", 0.4439, 0.2383, 0.683], ["H", "2a", 0.5106, 0.1816, 0.952], ["O", "2a", 0.0013, 0.0202, 0.7297], ["O", "2a", 0.0767, 0.6168, 0.8337], ["O", "2a", 0.2016, 0.1206, 0.6513], ["O", "2a", 0.2301, 0.7558, 1.0025], ["O", "2a", 0.2372, 0.7265, 0.5038], ["O", "2a", 0.2833, 0.2074, 0.9246], ["O", "2a", 0.397, 0.5552, 0.4256], ["N", "2a", 0.3292, 0.7066, 0.4346]], "relaxed_in": "r²SCAN+rVV10", "starting_structure": "a measured one from the Crystallography Open Database"}, "ground_state": {"method": "r²SCAN+rVV10", "program": "our DFT code", "energy_above_hull_meV_per_atom": 348, "magnetic_order": "none"}, "notes_on_the_results": {"notes": ["The remaining notes are on the crystal's structure and ground state.", "Its volume ends 8% smaller and its cell's c ends 8% shorter than in the measured structure from which it began. The calculation leaves out thermal and zero-point expansion."]}, "run_times": {"this_property": ["Our DFT code, r²SCAN+rVV10 single point with Bader charges (70 atoms, 60 k-points): 38 s on 16 vCPUs (AMD EPYC)."]}}